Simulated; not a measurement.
{"formula": "Mn4Nb2O9", "space_group": "P-3c1", "property": "Raman spectrum", "method": {"name": "harmonic modes at Γ, from force constants by displacements in r²SCAN+U, and Raman tensors by perturbation theory in PBEsol, with Placzek's formula for a powder's areas at 532 nm and 300 K, off resonance", "program": "The DFT code, with our own scripts for the modes, their symmetries and their areas", "known_error": "In our tests on 11 magnets with a gap, ten of them with a U, half of 62 measured Raman lines were met within 1.2%, and nine in ten within 3.8%."}, "notes": ["Strongest means of largest area. Widths aren't calculated, and a narrow line may stand taller.", "At third order the DFT code takes a magnet only in a GGA without a U, whose gap is usually far too narrow, and the response may then be several times too large. So the lines' areas, the permittivity and any longitudinal frequency are unsettled, and nothing that rests on them counts as a value.", "Only a few kinds of bond are examined in naming a mode's motion, so it may also stretch others.", "Scattering by magnons is left out.", "The remaining notes are on the crystal's structure and ground state.", "In our tests on oxides of divalent Mn or Ni, the gap in r²SCAN with a U was mostly too narrow, by up to 1.8 eV.", "r²SCAN+U can choose the wrong magnetic order, or give one to a crystal that really has none."], "caution": "Some of these results are doubtful; see the notes after them.", "values": {"lines_allowed_by_symmetry": 22, "strongest_line_cm-1": null, "strongest_line_percent_of_area": null, "strongest_line_efficiency_1e-9_per_cm_per_sr": null, "total_efficiency_1e-9_per_cm_per_sr": null, "lines": [{"frequency_cm-1": 71, "symmetry": "Eg", "area_percent_of_strongest": null, "kinetic_energy_and_motion": "Mn 38%, Nb 35%, O 27%"}, {"frequency_cm-1": 120, "symmetry": "A1g", "area_percent_of_strongest": null, "kinetic_energy_and_motion": "Mn 96%"}, {"frequency_cm-1": 126, "symmetry": "Eg", "area_percent_of_strongest": null, "kinetic_energy_and_motion": "Nb 66%, Mn 19%, O 16%"}, {"frequency_cm-1": 175, "symmetry": "A1g", "area_percent_of_strongest": null, "kinetic_energy_and_motion": "Mn 94%"}, {"frequency_cm-1": 178, "symmetry": "Eg", "area_percent_of_strongest": null, "kinetic_energy_and_motion": "Mn 61%, O 39%"}, {"frequency_cm-1": 189, "symmetry": "Eg", "area_percent_of_strongest": null, "kinetic_energy_and_motion": "Mn 53%, O 46%"}, {"frequency_cm-1": 201, "symmetry": "Eg", "area_percent_of_strongest": null, "kinetic_energy_and_motion": "Mn 69%, Nb 16%"}, {"frequency_cm-1": 237, "symmetry": "Eg", "area_percent_of_strongest": null, "kinetic_energy_and_motion": "O 56%, Mn 41%"}, {"frequency_cm-1": 240, "symmetry": "Eg", "area_percent_of_strongest": null, "kinetic_energy_and_motion": "Mn 63%, O 26%"}, {"frequency_cm-1": 258, "symmetry": "Eg", "area_percent_of_strongest": null, "kinetic_energy_and_motion": "O 57%, Mn 27%, Nb 16%"}, {"frequency_cm-1": 277, "symmetry": "A1g", "area_percent_of_strongest": null, "kinetic_energy_and_motion": "Nb 56%, O 40%"}, {"frequency_cm-1": 305, "symmetry": "Eg", "area_percent_of_strongest": null, "kinetic_energy_and_motion": "O 87%"}, {"frequency_cm-1": 327, "symmetry": "A1g", "area_percent_of_strongest": null, "kinetic_energy_and_motion": "O 76%, Nb 21%"}, {"frequency_cm-1": 349, "symmetry": "Eg", "area_percent_of_strongest": null, "kinetic_energy_and_motion": "O 77%, Nb 15%"}, {"frequency_cm-1": 355, "symmetry": "Eg", "area_percent_of_strongest": null, "kinetic_energy_and_motion": "O 86%"}, {"frequency_cm-1": 395, "symmetry": "A1g", "area_percent_of_strongest": null, "kinetic_energy_and_motion": "O 91%"}, {"frequency_cm-1": 430, "symmetry": "Eg", "area_percent_of_strongest": null, "kinetic_energy_and_motion": "O 98%; stretches Nb–O"}, {"frequency_cm-1": 538, "symmetry": "Eg", "area_percent_of_strongest": null, "kinetic_energy_and_motion": "O 97%"}, {"frequency_cm-1": 600, "symmetry": "Eg", "area_percent_of_strongest": null, "kinetic_energy_and_motion": "O 88%; stretches Nb–O"}, {"frequency_cm-1": 604, "symmetry": "Eg", "area_percent_of_strongest": null, "kinetic_energy_and_motion": "O 86%; stretches Nb–O"}, {"frequency_cm-1": 607, "symmetry": "A1g", "area_percent_of_strongest": null, "kinetic_energy_and_motion": "O 95%; stretches Nb–O"}, {"frequency_cm-1": 757, "symmetry": "A1g", "area_percent_of_strongest": null, "kinetic_energy_and_motion": "O 95%; stretches Nb–O"}], "optical_modes_by_where_symmetry_allows_them": {"Raman": "7A1g + 15Eg", "infrared": "7A2u + 14Eu", "neither Raman nor infrared": "7A1u + 8A2g"}, "mean_electronic_permittivity_in_PBEsol": null}, "structure": {"cell": {"a": 5.321, "c": 14.316}, "sites": [["Mn", "4d", "1/3", "2/3", 0.0182], ["Mn", "4d", "1/3", "2/3", 0.3022], ["Nb", "4c", 0, 0, 0.1423], ["O", "6f", 0.2782, 0, 0.25], ["O", "12g", 0.0271, 0.336, 0.9142]], "relaxed_in": "r²SCAN+U (U = 1.7 eV on Mn)", "starting_structure": "a measured one from the Crystallography Open Database"}, "ground_state": {"method": "r²SCAN+U", "program": "dft", "energy_above_hull_meV_per_atom": 0, "magnetic_order": "antiferromagnetic"}, "notes_on_the_results": {"notes": ["By the unsettled areas, the line of largest area, at 757 cm⁻¹ and of symmetry A1g, has an efficiency of 13966 × 10⁻⁹ per cm and steradian, and 52% of the area of all the lines. Together, they have 26681 × 10⁻⁹ per cm and steradian.", "In the vibration at 757 cm⁻¹, with the largest move of an atom taken as 0.1 Å, the first-order changes of length include +0.01 to +0.11 Å for Nb–O (1.90 to 2.14 Å long, and changing most at 1.90) and −0.07 to 0.00 Å for Mn–O (2.08 to 2.34 Å long, and changing most at 2.26).", "For the three strongest lines by the unsettled areas, the sites with at least 15% of the kinetic energy are: O2 (90%) in the A1g line at 757 cm⁻¹; O1 (87%) in the A1g line at 607 cm⁻¹; Mn1 (51%) and Mn2 (43%) in the A1g line at 175 cm⁻¹. An element's sites are numbered in the structure's order.", "With a least direct gap of only 1.45 eV in PBEsol, the Raman strengths are rough, and in our test a gap of 1.2 eV gave ZnO the wrong strongest line. They grow fast as a gap narrows, so any error in the gap shows in them, and a laser of 2.33 eV that is near the real gap, or above it, gives other strengths, by resonance.", "A separate calculation of its harmonic spectrum, by frozen waves, found no imaginary mode at its own wavevectors."]}, "run_times": {"this_property": ["r²SCAN+U finite-difference Γ-point phonons with their ground state (30 atoms, 50 k-points, spin-polarised): 12 min on 16 vCPUs (AMD EPYC).", "PBEsol single point, 2 runs (30 atoms, 36 k-points, spin-polarised): 11 to 21 s each on 4 vCPUs (AMD EPYC).", "PBEsol single point (30 atoms, 144 k-points, spin-polarised): 16 s on 16 vCPUs (AMD EPYC).", "PBEsol DFPT Raman tensors and χ⁽²⁾ with their ground state (30 atoms, 50 k-points, 72-point k-mesh for the field's response in a reduced basis, spin-polarised): 49 min on 16 vCPUs (AMD EPYC).", "PBEsol single point with band energies, 2 runs (30 atoms, 144 k-points, spin-polarised): 26 s (bands at 11 k-points) and 31 s (bands at 48 k-points) on 16 vCPUs.", "Together these used 17 vCPU-hours."]}}